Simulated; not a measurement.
{"formula": "Ti4SnC2Te", "space_group": "P-6m2", "property": "orbital make-up of the electronic states", "method": {"name": "r²SCAN, with Löwdin's projections of the states", "program": "our DFT code", "known_error": "In our tests on 61 crystals, our DFT code and VASP agreed within 0.05 eV on a centre and 1 point on a share nine times in ten, but another choice of orbitals often changes a share by 10 to 60% of itself, and typically moves a centre by 0.1 eV, or by 0.3 for an early metal's d and 0.7 for a metal's p."}, "notes": ["Our DFT code projects the states on free atoms' orbitals, made orthogonal by Löwdin's method, and our own script averages over energy, so counts and shares are approximate.", "A shell's centre is the mean energy of the middle 80% of its filled states, over all its element's atoms, and its marks are the means around their 10% and 90% points. Its count includes its share of the bonds, so a formally empty shell has one too.", "Energies are from the Fermi level, and states are counted down to −17 eV. A shell may have gaps between its marks, so its centre is a mean and needn't be a level. Weight in a distant band can pull a mark far out, and the centre too.", "Densities of states are of both spins, and are converged to about 5%, except beside narrow peaks and in dips. Those at the Fermi level are averaged over about 0.1 eV, so beside a steep edge they take in its tail.", "The rest of the states lies in shells that aren't named, such as most elements' outer s, or in no orbital, as between the atoms. Most metals' empty p shells aren't projected on, so their neighbours' counts and shares take in part of that weight.", "These states are calculated without spin–orbit coupling, which would split Sn 5p and Te 5p."], "values": {"filled_shells": {"Ti 3d": {"electrons_per_atom": 2.9, "centre_eV": -2.61, "lower_mark_eV": null, "upper_mark_eV": -0.5}, "Sn 5s": {"electrons_per_atom": 1.5, "centre_eV": -7.65, "lower_mark_eV": -10.2, "upper_mark_eV": -3.4}, "Sn 5p": {"electrons_per_atom": 2.9, "centre_eV": -3.27, "lower_mark_eV": null, "upper_mark_eV": -1.4}, "C 2p": {"electrons_per_atom": 3.4, "centre_eV": -3.62, "lower_mark_eV": -5.0, "upper_mark_eV": -2.7}, "Te 5s": {"electrons_per_atom": 1.7, "centre_eV": -12.84, "lower_mark_eV": -14.7, "upper_mark_eV": -8.7}, "Te 5p": {"electrons_per_atom": 4.4, "centre_eV": -4.62, "lower_mark_eV": null, "upper_mark_eV": -1.5}}, "states_at_the_fermi_level_per_eV_per_atom": 0.47, "mean_states_per_eV_per_atom_in_ranges_from_the_fermi_level": {"−1.5 to 0 eV": 0.42, "−0.3 to 0 eV": 0.38, "0 to 0.3 eV": 0.52, "0 to 1.5 eV": 0.71}, "shares_at_the_fermi_level_percent": {"Ti 3d": 83, "Sn 5p": 8, "C 2p": 3, "Te 5p": 2, "Sn 5s": 1, "the rest": 3}, "states_at_the_fermi_level_per_eV_per_atom_of_its_element": {"Ti 3d": 0.77, "Sn 5s": 0.04, "Sn 5p": 0.28, "C 2p": 0.051, "Te 5s": 0.016, "Te 5p": 0.089}}, "structure": {"cell": {"a": 3.26, "c": 13.072}, "sites": [["Ti", "2g", 0, 0, 0.3407], ["Ti", "2h", "1/3", "2/3", 0.1764], ["Sn", "1a", 0, 0, 0], ["C", "2i", "2/3", "1/3", 0.258], ["Te", "1d", "1/3", "2/3", 0.5]], "relaxed_in": "r²SCAN", "starting_structure": "a calculated one from the Open Quantum Materials Database"}, "ground_state": {"method": "r²SCAN", "program": "our DFT code", "energy_above_hull_meV_per_atom": 82, "magnetic_order": "none"}, "notes_on_the_results": {"notes": ["Part of Ti 3d lies far down, among the s bands, which pull its lower mark down to −6.9 eV, so that isn't given as a value.", "Part of Sn 5p lies far down, among the s bands, which pull its lower mark down to −7.7 eV, so that isn't given as a value.", "Part of Te 5p lies far down, among the s bands, which pull its lower mark down to −7.4 eV, so that isn't given as a value.", "Within 1.5 eV of the Fermi level the density of states, per eV and atom and averaged over about 0.1 eV, is highest (1.00) at the upper end of that range. Within 1.5 eV of the Fermi level it is lowest (0.29) at −0.35 eV."]}, "run_times": {"this_property": ["Our DFT code, r²SCAN single point with density of states (8 atoms, 507 k-points, 2,645-point k-mesh for the density of states): 61 s on 4 vCPUs (Intel Xeon)."]}}